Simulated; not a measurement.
{"formula": "PbCo2(HPO3)3", "space_group": "Cm", "property": "magnetic ground state among collinear orders", "method": {"name": "r²SCAN+U (U = 2.3 eV on Co)", "program": "dft", "known_error": "On oxides and halides with a U in our tests, it told rightly whether a magnet has a net moment or is an antiferromagnet in 158 of 184, missed measured ordered moments by 0.3 μB on average, and gave an order to 10 of 11 that really have none. Its competing phases and elements may have used one too. Put on one zero, their energies agreed within 0.13 meV per atom in nine of ten, but about one magnetic run in fifty ended in another state."}, "notes": ["The moments are spins alone, and a site's is that within a sphere whose radius is about 0.4 of its atom's shortest bond.", "A label such as Co1 counts that element's sites, in the structure's order.", "The values with spin–orbit coupling rest on a further run, with no atom moved and the spins started along c. All the others leave it out.", "In our tests on oxides, the gap in r²SCAN with a U missed measured ones by 0.5 eV on average, and was about as often too wide as too narrow.", "With a U, an order of the d orbitals can distort a crystal far more than it really does."], "caution": "Some of these results are doubtful; see the notes after them.", "values": {"magnetic_order": "antiferromagnetic", "kind_of_order_is_decided_in_this_method": true, "net_moment_μB_per_formula_unit": 0.0, "site_moments_μB": {"Co1": [2.64, -2.64], "Co2": [2.63, -2.63], "O1": [0.03, -0.03], "O5": [0.04, -0.04]}, "with_spin_orbit": {"sizes_of_spin_moments_μB": {"Co": 2.63}}, "without_it_on_the_same_k_points": {"sizes_of_spin_moments_μB": {"Co": 2.63}}, "list_of_orders": [{"order": "the ground state's order (spins opposed in none of the Co1–Co2 pairs at 2.88 Å, 2/3 of the Co1–Co1 pairs at 5.33 Å and 1/3 of the Co1–Co2 pairs at 6.39 Å)", "energy_meV_per_magnetic_atom": -3.5}, {"order": "spins opposed in none of the Co1–Co2 pairs at 2.88 Å, 2/3 of the Co1–Co1 pairs at 5.33 Å and 2/3 of the Co1–Co2 pairs at 6.39 Å", "energy_meV_per_magnetic_atom": -3.5}, {"order": "spins opposed in all of the Co1–Co2 pairs at 2.88 Å, 2/3 of the Co1–Co1 pairs at 5.33 Å and 2/3 of the Co1–Co2 pairs at 6.39 Å", "energy_meV_per_magnetic_atom": -2.5}, {"order": "parallel spins", "energy_meV_per_magnetic_atom": 0}]}, "structure": {"cell": {"a": 9.234, "b": 5.329, "c": 9.027, "beta": 110.12}, "sites": [["Pb", "2a", 0, 0, 0], ["Co", "2a", 0.1275, 0, 0.3847], ["Co", "2a", 0.2406, 0, 0.7239], ["H", "2a", 0.4787, 0, 0.436], ["H", "2a", 0.5508, 0, 0.6505], ["H", "2a", 0.7778, 0, 0.3373], ["P", "2a", 0.4241, 0, 0.2713], ["P", "2a", 0.6064, 0, 0.8148], ["P", "2a", 0.8325, 0, 0.5021], ["O", "2a", 0.0087, 0, 0.5531], ["O", "2a", 0.2484, 0, 0.2227], ["O", "2a", 0.4686, 0, 0.8719], ["O", "4b", 0.205, 0.2645, 0.8712], ["O", "4b", 0.2681, 0.2604, 0.5511], ["O", "4b", 0.4892, 0.2399, 0.2245]], "relaxed_in": "r²SCAN+U (U = 2.3 eV on Co)", "starting_structure": "a measured one from the Crystallography Open Database"}, "ground_state": {"method": "r²SCAN+U", "program": "dft", "energy_above_hull_meV_per_atom": 14}, "notes_on_the_results": {"notes": ["By their coarse meshes of k-points, the list's energies can be several meV off.", "The crystal's structure is within 0.1 Å of space group R3m.", "The crystal's relaxation began in space group R3m with 18 atoms in the primitive cell, and didn't keep that symmetry.", "The lowest calculated mixture of competing phases rests on the fitted energy of Co, with which that metal's compounds are usually off by 0.1 eV for each of its atoms, and seldom by over 0.3. Alloys and other metal-rich compounds of Co are left out in r²SCAN+U, and one of them might lower the mixture.", "Spins are parallel out to 2.88 Å, and opposed in 2/3 of the Co1–Co1 pairs at 5.33 Å and in 2/3 of the Co2–Co2 pairs at 5.33 Å.", "This is the lowest state found from 13 collinear starts. The list's distances and energies, per Co, are from rougher runs with fewer k-points, on the structure relaxed from parallel spins. With the full k-points, and relaxed only where that promised a gain, this state lies 3.5 meV per Co below parallel spins. Relaxing this order promised next to no gain, so its structure is the one to which the parallel start relaxed. The list leaves out further states, from −2.5 up.", "The electrons with a U may settle in several states, and this is the lowest that a search found in this cell. The orbitals with a U have less symmetry than the starting structure, and the atoms were free to follow. A run that starts from free atoms' orbitals, with high parallel spins, ends instead in another insulating state. That lies 16 meV per atom above the lowest state that a search of the orbitals finds, with both on a starting guess that a learned potential had relaxed and DFT hadn't."]}}